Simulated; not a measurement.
{"material": "Au₃Cu on AlAs(001)", "family": "metallic compounds on III–V and II–VI semiconductors", "design": {"semiconductor": "AlAs", "face": "(001)", "contact": "Au3Cu"}, "name": "Au₃Cu on AlAs(001)", "semiconductor": "AlAs", "semiconductor_face": "(001)", "contact": "Au3Cu", "contact_structure": "relaxed from COD 1510492", "contact_space_group": "Pm-3m", "spin": "none, so any magnetic order is left out", "terminating_element": null, "segregated_element": null, "method": "Periodic cells of alternating semiconductor and contact, each with two interfaces and its own orientation of the contact, which takes the strain. The learned potential PET-MAD chose each cell's endings and arrangement. Our DFT code then relaxed all but the semiconductor's middle in r²SCAN (PAW, 480 eV). A barrier joins r²SCAN's Fermi level to the bulk's HSE06 band edges through the electrostatic potential in that middle, with spin–orbit coupling in the valence edge. It and the interface energy are means of the cell's two interfaces. The interface energy is against the bulk semiconductor and the strained contact, whose strain energy is the learned potential's, at the chemical potentials given, and against the pure element for any added atoms. A relaxation has settled once its forces are under 0.12 eV/Å and the next step promises under 0.03 eV, or once they are under 0.35 eV/Å and two steps have gained under 0.03 eV.", "check_against_measurements": {"summary": "This method failed its comparison with measurements on such contacts. Against 47 published barriers of cleanly laid contacts on III–V crystals, nearly all pure metals and two on an antimony-covered face, it was 0.30 eV off (root mean square), and 0.19 eV too low on average. The difference between two contacts on one crystal was 0.22 eV off, which is worse than the 0.17 eV of predicting none, though the difference between two semiconductors under one metal did beat that. These compounds, the ordered alloys and interface energies are unchecked. So these values are this method's, and aren't known to be a real contact's.", "properties": {}}, "notes": ["arsenic's chemical potential is against its layers as r²SCAN relaxed them, which lie much further apart than in grey arsenic", "every interface is clean and at 0 K; the search lets the outer 3 to 4 Å of each crystal mix, which for a reactive metal can take up most or all of the contact, as that may be only 11 Å thick", "the search is short and can miss the lowest arrangement, and the barriers have no image lowering or band bending", "the k-mesh is shifted to leave out the zone's centre, so states at a band's very edge aren't sampled; a negative barrier means that the Fermi level lies in the band, and its size is rough", "VASP supplied the band edges' small steps from the k-mesh to the true extrema, and the spin–orbit shift"], "caution": "Some of these results are doubtful; see the notes after them.", "electron_barrier_eV": 1.09, "hole_barrier_eV": 0.91, "hse06_band_gap_eV": 1.99, "interface_energy_J_per_m2": 0.49, "values_are": "means over the cells", "cells_without_a_result": 0, "barrier_standard_error_eV": 0.08, "barrier_standard_error_is": "from the 0.14 eV by which such a contact's cells usually scatter", "chemical_potentials_against_the_elements_eV": {"Al": -0.63, "As": -0.63, "Au": -0.01, "Cu": -0.05}, "cells": [{"contact_face": "(100)", "contact_strains_percent": [0.1, 0.1], "area_angstrom2": 64.4, "formula": "Al32As28Au44Cu12", "electron_barrier_eV": 1.13, "hole_barrier_eV": 0.86, "interface_energy_J_per_m2": 0.32, "k_mesh": [4, 4, 1], "largest_force_eV_per_angstrom": 0.019, "relaxation_settled": true, "thickest_mixed_layer_angstrom": 0.0, "contact_atoms": 56, "contact_atoms_over_3.6_angstrom_from_the_semiconductors": 40, "structure_from_the_learned_potential": {"lattice_angstrom": [[8.028, 0.0, 0.0], [0.0, 8.028, 0.0], [-1.998, 2.019, 35.762]], "species": ["Cu", "Cu", "Cu", "Cu", "Au", "Au", "Au", "Au", "Au", "Au", "Au", "Au", "Au", "Au", "Au", "Au", "Al", "Al", "Al", "Al", "As", "As", "As", "As", "Al", "Al", "Al", "Al", "As", "As", "As", "As", "Al", "Al", "Al", "Al", "As", "As", "As", "As", "Al", "Al", "Al", "Al", "As", "As", "As", "As", "Al", "Al", "Al", "Al", "As", "As", "As", "As", "Al", "Al", "Al", "Al", "As", "As", "As", "As", "Al", "Al", "Al", "Al", "As", "As", "As", "As", "Al", "Al", "Al", "Al", "Au", "Au", "Au", "Au", "Au", "Au", "Au", "Au", "Au", "Au", "Au", "Au", "Cu", "Cu", "Cu", "Cu", "Au", "Au", "Au", "Au", "Au", "Au", "Au", "Au", "Cu", "Au", "Cu", "Au", "Cu", "Au", "Cu", "Au", "Au", "Au", "Au", "Au", "Au", "Au", "Au", "Au"], "cartesian_positions_angstrom": [[8.021, 8.023, -13.86], [4.008, 4.009, -13.86], [8.021, 4.009, -13.86], [4.008, 8.023, -13.86], [6.014, 1.998, -13.842], [2.001, 1.998, -13.842], [6.014, 6.011, -13.842], [2.001, 6.012, -13.842], [6.016, 8.017, -11.87], [2.003, 4.004, -11.87], [2.001, 8.017, -11.87], [6.015, 4.004, -11.87], [4.008, 1.996, -11.667], [4.008, 6.011, -11.667], [8.022, 6.01, -11.667], [8.022, 1.997, -11.667], [6.015, 6.015, -10.031], [2.001, 6.015, -10.031], [6.015, 2.001, -10.031], [2.001, 2.002, -10.031], [2.006, 8.022, -8.529], [2.006, 4.009, -8.529], [6.02, 8.022, -8.53], [6.02, 4.009, -8.53], [-0.001, 4.014, -7.101], [8.026, 0.0, -7.101], [4.013, 0.0, -7.101], [4.013, 4.014, -7.101], [4.014, 6.021, -5.685], [4.014, 2.007, -5.685], [8.028, 6.02, -5.685], [8.028, 2.007, -5.685], [6.021, 2.007, -4.257], [6.021, 6.021, -4.257], [2.007, 2.007, -4.257], [2.007, 6.021, -4.257], [6.021, 4.014, -2.838], [6.021, 0.0, -2.838], [2.007, 4.014, -2.838], [2.007, 0.0, -2.838], [0.0, 0.0, -1.419], [0.0, 4.014, -1.419], [4.014, 0.0, -1.419], [4.014, 4.014, -1.419], [0.0, 2.007, 0.0], [0.0, 6.021, 0.0], [4.014, 2.007, 0.0], [4.014, 6.021, 0.0], [2.007, 6.021, 1.419], [2.007, 2.007, 1.419], [6.021, 6.021, 1.419], [6.021, 2.007, 1.419], [2.007, 0.0, 2.838], [2.007, 4.014, 2.838], [6.021, 0.0, 2.838], [6.021, 4.014, 2.838], [4.014, 4.014, 4.257], [4.014, 0.0, 4.257], [8.028, 4.014, 4.257], [8.028, 0.0, 4.257], [4.014, 6.02, 5.685], [4.014, 2.006, 5.685], [8.028, 6.02, 5.685], [8.028, 2.006, 5.685], [6.021, 2.008, 7.099], [2.007, 6.022, 7.099], [6.021, 6.022, 7.099], [2.007, 2.008, 7.099], [6.022, 4.014, 8.526], [2.008, 8.028, 8.526], [2.008, 4.014, 8.526], [6.022, 8.028, 8.526], [8.027, 0.007, 10.026], [8.027, 4.021, 10.026], [4.014, 4.021, 10.026], [4.014, 0.007, 10.026], [4.013, 2.015, 11.662], [8.027, 6.028, 11.662], [-0.0, 2.015, 11.662], [4.014, 6.028, 11.662], [2.007, 0.009, 11.863], [2.007, 4.023, 11.863], [6.02, 4.022, 11.864], [6.02, 0.009, 11.864], [0.001, 0.007, 13.837], [4.014, 0.007, 13.837], [0.001, 4.021, 13.837], [4.014, 4.02, 13.837], [2.007, 6.03, 13.858], [6.02, 6.03, 13.858], [6.021, 2.016, 13.858], [2.007, 2.016, 13.858], [2.008, 4.021, 15.863], [4.015, 2.012, 15.862], [2.008, 0.007, 15.863], [4.015, 6.026, 15.862], [6.022, 4.02, 15.862], [0.001, 2.012, 15.861], [6.022, 0.007, 15.862], [0.001, 6.026, 15.862], [2.009, 2.014, 17.879], [4.016, 4.019, 17.88], [2.009, 6.028, 17.878], [4.016, 0.005, 17.88], [6.022, 2.014, 17.878], [0.002, 4.019, 17.88], [6.022, 6.028, 17.878], [0.002, 0.005, 17.88], [2.01, 4.018, 19.897], [4.016, 2.01, 19.896], [2.01, 0.005, 19.897], [4.016, 6.024, 19.896], [6.023, 4.019, 19.898], [0.003, 2.01, 19.896], [6.023, 0.005, 19.898], [0.003, 6.024, 19.896]]}, "structure_relaxed_in_r2scan": {"lattice_angstrom": [[8.028, 0.0, 0.0], [0.0, 8.028, 0.0], [-2.0, 2.023, 35.712]], "species": ["Cu", "Cu", "Cu", "Cu", "Au", "Au", "Au", "Au", "Au", "Au", "Au", "Au", "Au", "Au", "Au", "Au", "Al", "Al", "Al", "Al", "As", "As", "As", "As", "Al", "Al", "Al", "Al", "As", "As", "As", "As", "Al", "Al", "Al", "Al", "As", "As", "As", "As", "Al", "Al", "Al", "Al", "As", "As", "As", "As", "Al", "Al", "Al", "Al", "As", "As", "As", "As", "Al", "Al", "Al", "Al", "As", "As", "As", "As", "Al", "Al", "Al", "Al", "As", "As", "As", "As", "Al", "Al", "Al", "Al", "Au", "Au", "Au", "Au", "Au", "Au", "Au", "Au", "Au", "Au", "Au", "Au", "Cu", "Cu", "Cu", "Cu", "Au", "Au", "Au", "Au", "Au", "Au", "Au", "Au", "Cu", "Au", "Cu", "Au", "Cu", "Au", "Cu", "Au", "Au", "Au", "Au", "Au", "Au", "Au", "Au", "Au"], "cartesian_positions_angstrom": [[8.023, 8.019, -13.858], [4.01, 4.005, -13.858], [8.023, 4.005, -13.858], [4.009, 8.019, -13.858], [6.016, 1.997, -13.844], [2.002, 1.997, -13.844], [6.016, 6.011, -13.844], [2.002, 6.011, -13.844], [6.018, 8.019, -11.903], [2.004, 4.005, -11.903], [2.003, 8.019, -11.903], [6.017, 4.005, -11.903], [4.01, 1.998, -11.631], [4.01, 6.012, -11.631], [8.024, 6.011, -11.631], [8.024, 1.998, -11.631], [6.018, 6.014, -10.034], [2.004, 6.014, -10.034], [6.018, 2.0, -10.034], [2.004, 2.0, -10.034], [2.005, 8.021, -8.54], [2.005, 4.008, -8.54], [6.019, 8.021, -8.54], [6.019, 4.008, -8.54], [-0.002, 4.01, -7.11], [8.026, -0.003, -7.11], [4.012, -0.003, -7.11], [4.012, 4.01, -7.11], [4.013, 6.018, -5.683], [4.013, 2.004, -5.683], [8.027, 6.018, -5.683], [8.027, 2.004, -5.683], [6.021, 2.007, -4.257], [6.021, 6.021, -4.257], [2.007, 2.007, -4.257], [2.007, 6.021, -4.257], [6.021, 4.014, -2.838], [6.021, 0.0, -2.838], [2.007, 4.014, -2.838], [2.007, 0.0, -2.838], [0.0, 0.0, -1.419], [0.0, 4.014, -1.419], [4.014, 0.0, -1.419], [4.014, 4.014, -1.419], [0.0, 2.007, 0.0], [0.0, 6.021, 0.0], [4.014, 2.007, 0.0], [4.014, 6.021, 0.0], [2.007, 6.021, 1.419], [2.007, 2.007, 1.419], [6.021, 6.021, 1.419], [6.021, 2.007, 1.419], [2.007, 0.0, 2.838], [2.007, 4.014, 2.838], [6.021, 0.0, 2.838], [6.021, 4.014, 2.838], [4.014, 4.014, 4.257], [4.014, 0.0, 4.257], [8.028, 4.014, 4.257], [8.028, 0.0, 4.257], [4.014, 6.021, 5.684], [4.014, 2.008, 5.684], [8.028, 6.021, 5.684], [8.028, 2.008, 5.684], [6.021, 2.009, 7.112], [2.007, 6.022, 7.112], [6.021, 6.022, 7.112], [2.007, 2.009, 7.112], [6.02, 4.016, 8.543], [2.007, 8.03, 8.543], [2.007, 4.016, 8.543], [6.02, 8.03, 8.543], [8.028, 0.004, 10.039], [8.028, 4.018, 10.039], [4.014, 4.018, 10.039], [4.014, 0.004, 10.039], [4.014, 2.012, 11.636], [8.028, 6.026, 11.636], [0.0, 2.012, 11.636], [4.014, 6.026, 11.636], [2.007, 0.006, 11.911], [2.007, 4.02, 11.911], [6.021, 4.02, 11.911], [6.021, 0.006, 11.911], [0.001, 0.006, 13.854], [4.014, 0.006, 13.854], [0.001, 4.02, 13.854], [4.014, 4.02, 13.854], [2.007, 6.027, 13.868], [6.021, 6.027, 13.867], [6.021, 2.014, 13.868], [2.007, 2.014, 13.868], [2.008, 4.02, 15.851], [4.015, 2.012, 15.86], [2.008, 0.006, 15.851], [4.015, 6.026, 15.86], [6.022, 4.02, 15.851], [0.001, 2.012, 15.86], [6.022, 0.006, 15.85], [0.001, 6.026, 15.86], [2.008, 2.014, 17.862], [4.016, 4.019, 17.862], [2.008, 6.027, 17.862], [4.016, 0.005, 17.862], [6.022, 2.014, 17.862], [0.002, 4.019, 17.862], [6.022, 6.027, 17.862], [0.002, 0.005, 17.862], [2.009, 4.019, 19.864], [4.016, 2.012, 19.873], [2.009, 0.006, 19.864], [4.016, 6.026, 19.873], [6.023, 4.019, 19.864], [0.002, 2.012, 19.873], [6.023, 0.006, 19.864], [0.002, 6.026, 19.873]]}}, {"contact_face": "(100)", "contact_strains_percent": [0.1, 0.1], "area_angstrom2": 80.6, "formula": "Al40As35Au56Cu14", "electron_barrier_eV": 1.06, "hole_barrier_eV": 0.94, "interface_energy_J_per_m2": 0.58, "rough_electron_barriers_at_the_semiconductors_upper_and_lower_faces_from_the_field_in_its_middle_eV": [0.98, 1.13], "k_mesh": [4, 4, 1], "largest_force_eV_per_angstrom": 0.053, "relaxation_settled": true, "thickest_mixed_layer_angstrom": 2.1, "contact_atoms": 70, "contact_atoms_over_3.6_angstrom_from_the_semiconductors": 41, "structure_from_the_learned_potential": {"lattice_angstrom": [[4.014, 8.028, 0.0], [-8.028, 4.014, 0.0], [-1.0, 1.576, 35.855]], "species": ["Cu", "Cu", "Cu", "Cu", "Au", "Au", "Au", "Au", "Au", "Au", "Al", "Au", "Au", "Au", "Au", "Au", "Au", "Au", "Au", "Al", "Al", "Au", "Al", "Al", "As", "As", "As", "As", "As", "Al", "Al", "Al", "Al", "Al", "As", "As", "As", "As", "As", "Al", "Al", "Al", "Al", "Al", "As", "As", "As", "As", "As", "Al", "Al", "Al", "Al", "Al", "As", "As", "As", "As", "As", "Al", "Al", "Al", "Al", "Al", "As", "As", "As", "As", "As", "Al", "Al", "Al", "Al", "Al", "As", "As", "As", "As", "As", "Al", "Al", "Al", "Al", "Al", "As", "As", "As", "As", "As", "Al", "Al", "Al", "Au", "Al", "Au", "Au", "Au", "Au", "Au", "Au", "Au", "Au", "Au", "Au", "Al", "Au", "Au", "Au", "Au", "Cu", "Au", "Cu", "Cu", "Cu", "Cu", "Au", "Au", "Au", "Au", "Au", "Au", "Au", "Au", "Au", "Au", "Cu", "Au", "Cu", "Au", "Cu", "Au", "Cu", "Au", "Cu", "Au", "Au", "Au", "Au", "Au", "Au", "Au", "Au", "Au", "Au", "Au"], "cartesian_positions_angstrom": [[-4.277, 7.524, -13.913], [0.558, 1.124, -13.857], [-1.015, 9.955, -13.747], [1.334, 6.72, -13.715], [-4.78, 4.771, -13.764], [1.039, 3.917, -13.702], [-2.169, 1.502, -13.602], [-1.541, 7.141, -13.609], [-3.667, 10.294, -13.571], [-1.847, 4.321, -13.418], [-2.66, 8.579, -11.829], [-5.211, 8.691, -11.696], [2.754, 7.655, -11.658], [0.008, 8.485, -11.635], [-6.501, 4.091, -11.651], [-0.065, 2.516, -11.572], [-3.714, 3.234, -11.616], [-3.77, 6.166, -11.577], [-0.103, 5.555, -11.544], [-2.072, 1.903, -10.148], [-5.948, 6.138, -10.113], [-1.752, 10.005, -9.953], [-1.945, 5.917, -9.878], [1.643, 6.079, -9.87], [-6.007, 4.118, -8.583], [-2.007, 3.876, -8.536], [2.014, 4.038, -8.524], [-1.997, 7.965, -8.502], [1.981, 8.07, -8.489], [-4.024, 4.021, -7.127], [-7.989, 4.02, -7.135], [-0.008, 3.973, -7.098], [-4.005, 8.041, -7.098], [-0.028, 8.039, -7.052], [-0.01, 10.058, -5.672], [-4.011, 6.024, -5.688], [-4.007, 10.05, -5.694], [0.001, 1.985, -5.673], [-0.0, 5.998, -5.684], [2.007, 6.021, -4.257], [-2.007, 2.007, -4.257], [-2.007, 6.021, -4.257], [-2.007, 10.034, -4.257], [-6.021, 6.021, -4.257], [2.007, 8.028, -2.838], [-2.007, 4.014, -2.838], [-2.007, 8.028, -2.838], [-6.021, 4.014, -2.838], [2.007, 4.014, -2.838], [-4.014, 8.028, -1.419], [4.014, 8.028, -1.419], [0.0, 4.014, -1.419], [0.0, 8.028, -1.419], [-4.014, 4.014, -1.419], [-4.014, 10.034, 0.0], [0.0, 2.007, 0.0], [0.0, 6.021, 0.0], [-4.014, 2.007, 0.0], [-4.014, 6.021, 0.0], [-2.007, 6.021, 1.419], [-2.007, 10.034, 1.419], [-6.021, 6.021, 1.419], [2.007, 6.021, 1.419], [-2.007, 2.007, 1.419], [-2.007, 8.028, 2.838], [-6.021, 4.014, 2.838], [2.007, 4.014, 2.838], [2.007, 8.028, 2.838], [-2.007, 4.014, 2.838], [0.0, 4.014, 4.257], [0.0, 8.028, 4.257], [-4.014, 4.014, 4.257], [-4.014, 8.028, 4.257], [0.0, 0.0, 4.257], [-0.02, 6.015, 5.693], [-4.014, 2.002, 5.667], [-3.993, 6.023, 5.686], [-4.056, 10.025, 5.677], [0.018, 2.021, 5.706], [-2.03, 10.043, 7.037], [-2.018, 1.983, 7.088], [-5.974, 6.078, 7.114], [1.968, 6.008, 7.122], [-2.015, 5.988, 7.145], [-6.059, 4.015, 8.444], [-1.839, 8.063, 8.538], [2.007, 8.03, 8.552], [-5.941, 8.058, 8.576], [-1.995, 3.941, 8.594], [-3.899, 8.443, 9.895], [-4.139, 3.64, 9.915], [-3.995, 12.0, 9.942], [0.104, 3.795, 10.076], [0.131, 8.118, 10.186], [-2.936, 5.958, 10.182], [-0.845, 9.956, 11.657], [-3.683, 10.269, 11.688], [-2.14, 1.396, 11.935], [1.564, 6.571, 11.948], [0.631, 1.317, 11.959], [-4.624, 4.721, 12.157], [-1.633, 4.164, 12.159], [-1.161, 7.059, 12.167], [-4.089, 7.489, 12.228], [1.31, 3.924, 12.226], [3.225, 7.853, 13.97], [-2.354, 8.891, 13.959], [-3.335, 3.022, 14.052], [0.08, 5.334, 14.09], [-6.116, 3.533, 14.004], [-5.822, 6.378, 14.116], [-5.186, 9.153, 14.056], [0.392, 8.284, 14.05], [-0.532, 2.643, 14.109], [-2.809, 5.838, 14.096], [-4.015, 7.5, 16.014], [1.179, 3.894, 16.241], [1.574, 6.7, 16.056], [-1.235, 7.104, 15.986], [-0.844, 9.911, 16.105], [-3.647, 10.308, 16.066], [-7.296, 5.085, 16.099], [-2.066, 1.457, 16.055], [-1.657, 4.279, 16.097], [-4.468, 4.693, 16.044], [-5.226, 9.118, 18.101], [-5.602, 6.244, 18.093], [0.344, 8.32, 18.113], [-0.086, 5.574, 18.1], [-6.044, 3.471, 18.096], [-2.432, 8.688, 18.087], [-0.478, 2.679, 18.112], [3.141, 7.905, 18.091], [-2.84, 5.895, 18.099], [-3.256, 3.072, 18.113], [-4.051, 7.49, 20.1], [1.156, 3.906, 20.014], [1.574, 6.738, 20.129], [-1.247, 7.128, 20.16], [-0.833, 9.903, 20.18], [-3.633, 10.315, 20.082], [-7.273, 5.076, 20.072], [-2.046, 1.462, 20.178], [-1.642, 4.288, 20.121], [-4.449, 4.66, 20.149]]}, "structure_relaxed_in_r2scan": {"lattice_angstrom": [[4.014, 8.028, 0.0], [-8.028, 4.014, 0.0], [-1.052, 1.577, 35.838]], "species": ["Cu", "Cu", "Cu", "Cu", "Au", "Au", "Au", "Au", "Au", "Au", "Al", "Au", "Au", "Au", "Au", "Au", "Au", "Au", "Au", "Al", "Al", "Au", "Al", "Al", "As", "As", "As", "As", "As", "Al", "Al", "Al", "Al", "Al", "As", "As", "As", "As", "As", "Al", "Al", "Al", "Al", "Al", "As", "As", "As", "As", "As", "Al", "Al", "Al", "Al", "Al", "As", "As", "As", "As", "As", "Al", "Al", "Al", "Al", "Al", "As", "As", "As", "As", "As", "Al", "Al", "Al", "Al", "Al", "As", "As", "As", "As", "As", "Al", "Al", "Al", "Al", "Al", "As", "As", "As", "As", "As", "Al", "Al", "Al", "Au", "Al", "Au", "Au", "Au", "Au", "Au", "Au", "Au", "Au", "Au", "Au", "Al", "Au", "Au", "Au", "Au", "Cu", "Au", "Cu", "Cu", "Cu", "Cu", "Au", "Au", "Au", "Au", "Au", "Au", "Au", "Au", "Au", "Au", "Cu", "Au", "Cu", "Au", "Cu", "Au", "Cu", "Au", "Cu", "Au", "Au", "Au", "Au", "Au", "Au", "Au", "Au", "Au", "Au", "Au"], "cartesian_positions_angstrom": [[-4.261, 7.52, -13.916], [0.62, 1.128, -13.873], [-0.97, 9.925, -13.747], [1.333, 6.734, -13.721], [-4.726, 4.765, -13.76], [1.051, 3.911, -13.682], [-2.128, 1.512, -13.604], [-1.521, 7.166, -13.6], [-3.596, 10.318, -13.566], [-1.835, 4.326, -13.423], [-2.639, 8.574, -11.79], [-5.172, 8.784, -11.73], [2.768, 7.675, -11.676], [0.036, 8.511, -11.634], [-6.459, 4.079, -11.647], [-0.062, 2.444, -11.58], [-3.706, 3.264, -11.572], [-3.813, 6.195, -11.544], [-0.073, 5.546, -11.529], [-2.068, 1.907, -10.109], [-5.968, 6.17, -10.093], [-1.752, 10.006, -9.908], [-1.926, 5.892, -9.904], [1.668, 6.078, -9.854], [-6.022, 4.145, -8.585], [-2.036, 3.876, -8.521], [1.982, 4.044, -8.497], [-2.018, 7.934, -8.515], [1.97, 8.067, -8.468], [-4.04, 4.016, -7.126], [-8.004, 4.015, -7.133], [-0.034, 3.971, -7.089], [-4.021, 8.035, -7.104], [-0.044, 8.042, -7.063], [-0.017, 10.054, -5.668], [-4.014, 6.02, -5.684], [-4.006, 10.044, -5.692], [-0.001, 1.982, -5.667], [-0.006, 6.004, -5.683], [2.007, 6.021, -4.257], [-2.007, 2.007, -4.257], [-2.007, 6.021, -4.257], [-2.007, 10.034, -4.257], [-6.021, 6.021, -4.257], [2.007, 8.028, -2.838], [-2.007, 4.014, -2.838], [-2.007, 8.028, -2.838], [-6.021, 4.014, -2.838], [2.007, 4.014, -2.838], [-4.014, 8.028, -1.419], [4.014, 8.028, -1.419], [0.0, 4.014, -1.419], [0.0, 8.028, -1.419], [-4.014, 4.014, -1.419], [-4.014, 10.034, 0.0], [0.0, 2.007, 0.0], [0.0, 6.021, 0.0], [-4.014, 2.007, 0.0], [-4.014, 6.021, 0.0], [-2.007, 6.021, 1.419], [-2.007, 10.034, 1.419], [-6.021, 6.021, 1.419], [2.007, 6.021, 1.419], [-2.007, 2.007, 1.419], [-2.007, 8.028, 2.838], [-6.021, 4.014, 2.838], [2.007, 4.014, 2.838], [2.007, 8.028, 2.838], [-2.007, 4.014, 2.838], [0.0, 4.014, 4.257], [0.0, 8.028, 4.257], [-4.014, 4.014, 4.257], [-4.014, 8.028, 4.257], [0.0, 0.0, 4.257], [-0.015, 6.012, 5.689], [-4.007, 2.005, 5.662], [-3.989, 6.026, 5.684], [-4.053, 10.022, 5.68], [0.022, 2.02, 5.694], [-2.02, 10.038, 7.039], [-2.006, 1.98, 7.081], [-5.976, 6.076, 7.112], [1.966, 6.002, 7.131], [-2.006, 5.98, 7.143], [-6.052, 4.016, 8.425], [-1.839, 8.04, 8.539], [2.009, 8.034, 8.536], [-5.951, 8.052, 8.59], [-1.996, 3.945, 8.594], [-3.909, 8.454, 9.904], [-4.14, 3.635, 9.9], [-3.985, 11.988, 9.908], [0.084, 3.71, 10.097], [0.128, 8.152, 10.144], [-2.959, 5.971, 10.17], [-0.812, 9.967, 11.649], [-3.677, 10.282, 11.648], [-2.123, 1.413, 11.929], [1.537, 6.606, 11.942], [0.631, 1.303, 11.96], [-4.605, 4.746, 12.143], [-1.642, 4.179, 12.157], [-1.173, 7.072, 12.173], [-4.084, 7.517, 12.257], [1.347, 3.912, 12.219], [3.195, 7.841, 13.971], [-2.332, 8.936, 13.945], [-3.342, 3.035, 14.047], [0.101, 5.314, 14.056], [-6.123, 3.562, 13.97], [-5.832, 6.354, 14.117], [-5.187, 9.152, 14.066], [0.407, 8.301, 14.054], [-0.535, 2.632, 14.113], [-2.794, 5.841, 14.116], [-4.008, 7.502, 15.996], [1.17, 3.892, 16.23], [1.569, 6.698, 16.049], [-1.224, 7.103, 15.953], [-0.841, 9.909, 16.112], [-3.647, 10.306, 16.059], [-7.299, 5.069, 16.09], [-2.063, 1.474, 16.054], [-1.656, 4.288, 16.09], [-4.468, 4.692, 16.04], [-5.221, 9.121, 18.09], [-5.6, 6.25, 18.084], [0.346, 8.317, 18.117], [-0.091, 5.601, 18.095], [-6.054, 3.468, 18.089], [-2.426, 8.666, 18.078], [-0.482, 2.681, 18.106], [3.136, 7.896, 18.075], [-2.851, 5.88, 18.098], [-3.258, 3.072, 18.114], [-4.061, 7.494, 20.086], [1.148, 3.916, 19.999], [1.568, 6.751, 20.14], [-1.272, 7.122, 20.179], [-0.838, 9.892, 20.163], [-3.649, 10.314, 20.077], [-7.281, 5.081, 20.056], [-2.041, 1.46, 20.179], [-1.65, 4.291, 20.105], [-4.47, 4.649, 20.144]]}}, {"contact_face": "(110)", "contact_strains_percent": [0.1, -5.6], "area_angstrom2": 64.4, "formula": "Al32As28Au43Cu13", "electron_barrier_eV": 1.07, "hole_barrier_eV": 0.93, "interface_energy_J_per_m2": 0.58, "k_mesh": [6, 2, 1], "largest_force_eV_per_angstrom": 0.057, "relaxation_settled": true, "thickest_mixed_layer_angstrom": 0.0, "contact_atoms": 56, "contact_atoms_over_3.6_angstrom_from_the_semiconductors": 35, "structure_from_the_learned_potential": {"lattice_angstrom": [[4.014, 4.014, 0.0], [-8.028, 8.028, 0.0], [1.303, 2.789, 35.738]], "species": ["Au", "Au", "Au", "Au", "Au", "Au", "Cu", "Cu", "Cu", "Au", "Au", "Au", "Au", "Au", "Au", "Au", "Au", "Au", "Au", "Al", "Al", "Al", "Al", "As", "As", "As", "As", "Al", "Al", "Al", "Al", "As", "As", "As", "As", "Al", "Al", "Al", "Al", "As", "As", "As", "As", "Al", "Al", "Al", "Al", "As", "As", "As", "As", "Al", "Al", "Al", "Al", "As", "As", "As", "As", "Al", "Al", "Al", "Al", "As", "As", "As", "As", "Al", "Al", "Al", "Al", "As", "As", "As", "As", "Al", "Al", "Al", "Al", "Au", "Au", "Au", "Au", "Au", "Au", "Au", "Au", "Cu", "Au", "Cu", "Cu", "Cu", "Au", "Au", "Au", "Au", "Au", "Au", "Cu", "Cu", "Cu", "Au", "Au", "Au", "Au", "Au", "Au", "Au", "Au", "Au", "Cu", "Cu", "Cu", "Au", "Au", "Au"], "cartesian_positions_angstrom": [[0.964, 0.986, -14.898], [-1.79, 3.774, -14.882], [-4.285, 6.179, -14.837], [-2.245, 8.268, -14.866], [3.042, 3.005, -14.898], [0.253, 5.851, -14.877], [-4.657, 8.563, -13.624], [0.625, 3.476, -13.643], [-2.007, 6.017, -13.532], [-1.434, 1.52, -13.373], [-2.598, 10.51, -13.336], [-2.544, 3.976, -12.026], [-6.844, 8.814, -12.014], [-1.484, 8.049, -12.012], [2.812, 3.234, -12.01], [0.005, 5.656, -11.761], [-4.029, 6.372, -11.748], [-4.003, 9.036, -11.088], [-0.031, 3.002, -11.095], [-2.01, 6.015, -10.178], [1.9, 6.02, -10.07], [-5.927, 6.009, -10.064], [1.996, 2.004, -9.845], [-2.038, 4.041, -8.578], [-1.974, 7.988, -8.575], [-6.031, 7.966, -8.498], [2.013, 4.068, -8.498], [-4.013, 4.014, -7.105], [-3.979, 8.006, -7.117], [-0.038, 4.036, -7.116], [-0.003, 0.0, -7.063], [0.002, 2.028, -5.687], [-0.002, 6.026, -5.681], [-4.012, 6.016, -5.681], [-4.016, 10.013, -5.687], [-2.007, 10.034, -4.257], [2.007, 2.007, -4.257], [-2.007, 2.007, -4.257], [-2.007, 6.021, -4.257], [-6.021, 8.028, -2.838], [2.007, 4.014, -2.838], [-2.007, 4.014, -2.838], [-2.007, 8.028, -2.838], [0.0, 8.028, -1.419], [-4.014, 8.028, -1.419], [0.0, 0.0, -1.419], [0.0, 4.014, -1.419], [-4.014, 6.021, 0.0], [-4.014, 10.034, 0.0], [0.0, 2.007, 0.0], [0.0, 6.021, 0.0], [-2.007, 2.007, 1.419], [-2.007, 6.021, 1.419], [-2.007, 10.034, 1.419], [2.007, 2.007, 1.419], [-2.007, 4.014, 2.838], [-2.007, 8.028, 2.838], [-6.021, 8.028, 2.838], [2.007, 4.014, 2.838], [0.0, 0.0, 4.257], [0.0, 4.014, 4.257], [-4.014, 4.014, 4.257], [-4.014, 8.028, 4.257], [-0.031, 2.013, 5.681], [0.019, 6.012, 5.689], [-3.979, 6.023, 5.695], [-4.035, 10.031, 5.682], [-6.017, 6.048, 7.052], [1.965, 2.059, 7.085], [-1.961, 5.978, 7.125], [2.0, 6.0, 7.147], [-6.12, 8.055, 8.459], [-1.924, 8.052, 8.49], [1.999, 3.998, 8.595], [-2.006, 3.981, 8.6], [-4.072, 8.213, 9.725], [-4.001, 11.96, 10.095], [0.009, 3.928, 10.147], [-4.032, 4.091, 10.155], [-2.746, 6.36, 10.85], [-3.63, 9.843, 11.474], [-0.065, 6.002, 11.706], [0.082, 1.901, 11.754], [-2.072, 3.953, 12.001], [2.069, 3.901, 11.965], [-5.055, 7.341, 11.964], [-0.992, 8.576, 12.653], [-5.536, 9.61, 13.414], [-7.399, 7.672, 13.434], [-2.769, 6.639, 13.435], [-0.014, 4.052, 13.598], [1.954, 6.004, 13.638], [-3.101, 9.054, 14.543], [-0.41, 6.482, 14.713], [-2.438, 4.372, 14.83], [-5.083, 6.93, 14.79], [0.202, 1.836, 14.996], [2.298, 3.801, 14.947], [-7.389, 7.42, 16.325], [-2.096, 2.129, 16.409], [-4.754, 4.746, 16.284], [-5.354, 9.416, 16.274], [-0.041, 4.171, 16.439], [-2.726, 6.809, 16.245], [-3.061, 9.12, 17.788], [-5.074, 7.117, 17.782], [2.335, 3.748, 17.89], [0.344, 1.758, 17.906], [-0.41, 6.499, 17.828], [-2.409, 4.483, 17.825], [-5.337, 9.399, 19.394], [-0.081, 4.178, 19.381], [-2.743, 6.816, 19.263], [-7.374, 7.4, 19.374], [-2.061, 2.144, 19.347], [-4.747, 4.809, 19.275]]}, "structure_relaxed_in_r2scan": {"lattice_angstrom": [[4.014, 4.014, 0.0], [-8.028, 8.028, 0.0], [1.265, 2.839, 35.715]], "species": ["Au", "Au", "Au", "Au", "Au", "Au", "Cu", "Cu", "Cu", "Au", "Au", "Au", "Au", "Au", "Au", "Au", "Au", "Au", "Au", "Al", "Al", "Al", "Al", "As", "As", "As", "As", "Al", "Al", "Al", "Al", "As", "As", "As", "As", "Al", "Al", "Al", "Al", "As", "As", "As", "As", "Al", "Al", "Al", "Al", "As", "As", "As", "As", "Al", "Al", "Al", "Al", "As", "As", "As", "As", "Al", "Al", "Al", "Al", "As", "As", "As", "As", "Al", "Al", "Al", "Al", "As", "As", "As", "As", "Al", "Al", "Al", "Al", "Au", "Au", "Au", "Au", "Au", "Au", "Au", "Au", "Cu", "Au", "Cu", "Cu", "Cu", "Au", "Au", "Au", "Au", "Au", "Au", "Cu", "Cu", "Cu", "Au", "Au", "Au", "Au", "Au", "Au", "Au", "Au", "Au", "Cu", "Cu", "Cu", "Au", "Au", "Au"], "cartesian_positions_angstrom": [[0.977, 0.961, -14.904], [-1.786, 3.772, -14.894], [-4.256, 6.15, -14.863], [-2.227, 8.244, -14.88], [3.04, 2.99, -14.898], [0.261, 5.827, -14.903], [-4.661, 8.503, -13.662], [0.645, 3.484, -13.688], [-1.982, 6.01, -13.544], [-1.44, 1.526, -13.408], [-2.569, 10.5, -13.383], [-2.519, 3.976, -12.007], [-6.83, 8.788, -12.028], [-1.501, 8.072, -12.015], [2.796, 3.258, -12.025], [-0.002, 5.673, -11.726], [-3.997, 6.38, -11.731], [-3.986, 9.09, -11.152], [-0.05, 2.959, -11.156], [-2.005, 6.013, -10.143], [1.89, 6.053, -10.024], [-5.907, 6.004, -10.05], [1.99, 2.016, -9.85], [-2.055, 4.058, -8.533], [-1.977, 7.991, -8.555], [-6.034, 7.972, -8.505], [2.006, 4.076, -8.493], [-4.023, 4.022, -7.076], [-3.991, 8.014, -7.118], [-0.034, 4.035, -7.11], [-0.005, 0.001, -7.066], [0.002, 2.025, -5.681], [-0.003, 6.023, -5.669], [-4.016, 6.03, -5.669], [-4.017, 10.018, -5.682], [-2.007, 10.034, -4.257], [2.007, 2.007, -4.257], [-2.007, 2.007, -4.257], [-2.007, 6.021, -4.257], [-6.021, 8.028, -2.838], [2.007, 4.014, -2.838], [-2.007, 4.014, -2.838], [-2.007, 8.028, -2.838], [0.0, 8.028, -1.419], [-4.014, 8.028, -1.419], [0.0, 0.0, -1.419], [0.0, 4.014, -1.419], [-4.014, 6.021, 0.0], [-4.014, 10.034, 0.0], [0.0, 2.007, 0.0], [0.0, 6.021, 0.0], [-2.007, 2.007, 1.419], [-2.007, 6.021, 1.419], [-2.007, 10.034, 1.419], [2.007, 2.007, 1.419], [-2.007, 4.014, 2.838], [-2.007, 8.028, 2.838], [-6.021, 8.028, 2.838], [2.007, 4.014, 2.838], [0.0, 0.0, 4.257], [0.0, 4.014, 4.257], [-4.014, 4.014, 4.257], [-4.014, 8.028, 4.257], [-0.018, 2.007, 5.67], [0.02, 6.01, 5.676], [-3.975, 6.024, 5.69], [-4.025, 10.03, 5.676], [-6.01, 6.041, 7.056], [1.979, 2.038, 7.088], [-1.954, 5.972, 7.124], [2.008, 5.986, 7.126], [-6.11, 8.039, 8.47], [-1.896, 8.039, 8.484], [2.001, 3.991, 8.578], [-1.971, 3.958, 8.573], [-4.048, 8.224, 9.727], [-4.009, 11.976, 10.082], [0.027, 3.875, 10.143], [-3.99, 4.099, 10.114], [-2.758, 6.364, 10.887], [-3.647, 9.878, 11.462], [-0.05, 5.98, 11.683], [0.075, 1.888, 11.749], [-2.079, 3.948, 11.982], [2.068, 3.899, 11.98], [-5.067, 7.344, 11.989], [-1.065, 8.533, 12.561], [-5.548, 9.607, 13.419], [-7.413, 7.668, 13.461], [-2.788, 6.621, 13.47], [-0.028, 4.071, 13.614], [1.94, 6.016, 13.646], [-3.086, 9.041, 14.526], [-0.415, 6.494, 14.733], [-2.433, 4.379, 14.826], [-5.098, 6.939, 14.803], [0.196, 1.846, 15.0], [2.284, 3.817, 14.956], [-7.407, 7.431, 16.328], [-2.107, 2.135, 16.394], [-4.754, 4.755, 16.276], [-5.353, 9.434, 16.24], [-0.05, 4.18, 16.436], [-2.743, 6.808, 16.244], [-3.077, 9.147, 17.757], [-5.084, 7.149, 17.771], [2.325, 3.744, 17.889], [0.331, 1.765, 17.894], [-0.424, 6.52, 17.818], [-2.408, 4.49, 17.819], [-5.366, 9.418, 19.392], [-0.092, 4.193, 19.375], [-2.759, 6.837, 19.24], [-7.38, 7.423, 19.361], [-2.087, 2.153, 19.316], [-4.765, 4.838, 19.243]]}}], "notes_on_the_results": {"notes": ["the chemical potentials given are in the middle of the range that the two crystals allow; the search could add or remove atoms at those, as if from a reservoir, and the interface energy includes what that gained; had the two crystals been their only source, with pure elements left over, the same cells would give about 0.8 J/m², or less if those elements reacted in turn", "in 1 of its 3 cells the two crystals have mixed, so the interface isn't abrupt: the barrier there is that of the mixed layer found, and not of the contact's own crystal and face, and the interface energy includes the heat of that reaction, as far as this thin cell and short search let it go"]}, "run_times": ["structure search with the learned potential PET-MAD, 3 runs (116 to 145 atoms): 662 to 844 s each on 16 vCPUs (AMD EPYC).", "r²SCAN relaxation in our DFT code, 3 runs (116 to 145 atoms): 183 to 451 s each on 16 vCPUs (Intel Xeon).", "r²SCAN single point in our DFT code (116 atoms): 877 s on 16 vCPUs (Intel Xeon).", "r²SCAN single point in our DFT code, 2 runs (116 to 145 atoms): 206 to 384 s each on 16 vCPUs (Intel Xeon)."]}